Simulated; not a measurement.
{"formula": "SrCa2N", "space_group": "R-3m", "property": "Bader charges", "method": {"name": "r²SCAN+rVV10, with Bader's analysis of the density", "program": "our DFT code", "known_error": "In our tests on over 100 crystals, our DFT code's and VASP's mean charges of an element differed by 0.01 e in the median, and by about 0.3 e at most, in perchlorates, where our DFT code's match a calculation with all the electrons."}, "notes": ["A Bader charge is not an oxidation state: in a salt it's usually smaller, and in an alloy it also counts how the atoms share the space.", "Our own script averages the atoms' charges, and gives any maximum of the density on a bond between two like atoms of a non-metal or metalloid to those atoms.", "Electrons between the atoms, as in an electride, count as an atom's unless the density has a maximum there."], "structure": {"cell": {"a": 3.71, "c": 29.915}, "sites": [["Sr", "3a", 0, 0, 0], ["Ca", "6c", 0, 0, 0.2075], ["N", "3b", 0, 0, 0.5]], "relaxed_in": "r²SCAN+rVV10", "starting_structure": "a calculated one from the Alexandria database"}, "values": {"mean_charges_e": {"Sr": -0.58, "Ca": 1.33, "N": -2.09}, "mean_basin_volumes_Å3": {"Sr": 60.5, "Ca": 17.1, "N": 24.0}}, "ground_state": {"method": "r²SCAN+rVV10", "program": "our DFT code", "energy_above_hull_meV_per_atom": 111, "magnetic_order": "none"}, "run_times": {"this_property": ["Our DFT code, r²SCAN+rVV10 single point with Bader charges (4 atoms, 2,000 k-points): 24 s on 4 vCPUs (Intel Xeon)."]}}